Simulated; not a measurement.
{"defect": "interstitial C", "place": "0.8 Å into the amorphous SiO₂ from interface 2, monoclinic HfO₂(001) over amorphous SiO₂", "stack": "monoclinic HfO₂(001) on amorphous SiO₂", "series": ["an interstitial at one place by the interface (at atom O212) in a stack of monoclinic HfO₂(001) on amorphous SiO₂, by its element"], "model": "The clean cell has 267 atoms and is 11.5 × 11.6 Å in the plane. It repeats 13 Å of monoclinic HfO₂ and 14 Å of amorphous SiO₂, with no vacuum. The periodic stack has 13 Å of monoclinic HfO₂(001), at its own lattice, and 14 Å of amorphous SiO₂, with two abrupt interfaces and no hydrogen. The glass was melted and quenched between the crystal's faces, with springs to keep the crystal whole, on the learned potential NEP89, and then annealed on the learned potential PET-MAD, while a restraint kept the layers from polarising along the normal. This one was chosen from 8 that r²SCAN relaxed, by their energies, gaps, built-in fields and odd coordinations. r²SCAN aged it by keeping whichever of 377 local disturbances lowered it, and relaxed its atoms and its period. It is one model of many possible local structures.", "method": "Plane-wave PAW DFT in our DFT code, with waves that fade out about a cutoff of 510 eV and end at 561, the one k-point (¼, ¼, ¼) and 0.01 eV of Gaussian smearing. The meta-GGA r²SCAN and the screened hybrid HSE06 each relaxed all the atoms, at a fixed lattice. The learned potential PET-MAD, which knows no charge, relaxed 78 starts near this site and proposed 32 forms. Rough neutral single points, and then the relaxed states' orbitals, suggested which charges could be stable with the Fermi level between about -0.6 and 6.9 eV on HSE06's scale below. No charge past ±4 was tried, nor past ±2 in a cell that differs from the clean one only by an O atom or an added H. r²SCAN relaxed the likeliest forms, and some that were built by rule, with the charge +4, +3, +2, +1, 0, −1 or −2. In each charge that it held, it also relaxed any new form among the lowest two that another learned potential found from those forms and 32 or more distortions. That search had two rounds, whose starts and forms are counted together, repeats included. The second had more and other distortions, and handed up to twice as many forms to r²SCAN. HSE06 relaxed the lowest of them and further starts, with the charge +4, +3, +2, +1, 0, −1 or −2. Each charge's lowest state was then solved again, in every functional, with a free spin and a search for lower electronic states. A charge counts only if it stays at the defect. Its periodic images are removed by this study's own solution of Komsa and Pasquarello's model, with a Gaussian charge and a fitted dipole between layers of calculated permittivity, lined up at the far atoms. As a check, HSE06 relaxed each state again in a cell of twice the area, without that search. A layer's band edges are calculated apart, in the same functional on a k-mesh, and lined up by the potential at its inner atoms. They are the bulk material's, and lack a thin layer's confinement, though a monolayer's are those of the lone sheet. A crystal's have r²SCAN's shift from spin–orbit coupling, which nothing else has, and a glass's lie in the tails of its bands. No energy has vibrations or temperature.", "known_errors": "Against 10 measured levels of dangling bonds at Si and SiC under SiO₂, HSE06 was 0.58 eV off on average (28% of the gap). That failed our check, as it did no better between like cases than predicting no change. On Si its +1/0 levels were on average 0.31 eV too low (28%), and its 0/−1 levels 0.13 eV too high (12%). On SiC those of a C adatom over a second-layer C, which may not be the measured centre, were 2.01 eV too high (62%). Against 46 measured levels of main-group defects in bulk crystals, placed in the middle of such stacks' channels, HSE06 gave a value for 43, and was 0.13 eV off on average (7% of the gap). That missed our marks, but beat predicting no change between like cases. Against 24 measured levels of transition metals placed likewise, HSE06 was 0.18 eV off on average (13% of the gap). That passed our check. Against 9 measured levels in insulators, which are less surely assigned, HSE06 gave a value for 7, and was 0.54 eV off on average (8% of the insulator's calculated gap), mostly too low. That missed our marks, but beat predicting no change between like cases. Against 36 measured valence offsets at insulators, HSE06 was 0.73 eV off on average (36% of their size), mostly too low. That missed our marks, but beat predicting no change between like cases. HSE06's isotropic hyperfine couplings were a median of 22% from 9 measured ones. That missed our marks, but beat predicting no change between like cases. This stack's HSE06 barrier for holes from monoclinic HfO₂ into amorphous SiO₂, as a mean over its interfaces, is 0.44 eV (43%) under the median of 2 laboratories' measurements. A 4×4 k-mesh moved r²SCAN's formation energies of seven defects by up to 0.03 eV (about 1%) in a stack on Si that is 12 Å wide, and a Si vacancy's by 0.18 eV (about 5%) in one of 11 Å. The search for forms had one round unless the method says two, and it can miss a lower one, above all in a glass. After one round, a harder search put some charge over 0.1 eV lower in r²SCAN in 18 of 70 random defects, by 0.55 eV on average (19% of those formation energies) and up to 1.3. After two, a third round did so in 8 of 50 others, by 0.47 eV on average (23% of those formation energies) and up to 1.0. A state with fewer than two unpaired electrons had our DFT code's light search for lower electronic states, and its standard one lowered none of 180 such states. In 139 defects, VASP's r²SCAN levels on the same structures differed by 0.02 eV on average (0.8% of the first layer's HSE06 gap).", "notes": ["In HSE06 these atoms have left their sites in the clean stack, by up to 1.9 Å: in charge +4 and +3, Si187; in charge +2, O216; in charge +1, O134 and Si164. The energies and levels of such a charge include that rearrangement.", "In HSE06's charge +2 and +1 the added atom has pushed one of the stack's own over 2 Å away. The place given is the added atom's, and the trap may lie several Å from it.", "A cell of twice the area moves HSE06's energy of charge +4 by +0.17 eV and +3 by +0.15 eV, so the values aren't converged to better than that.", "The defect may have further levels in its own layer's wider gap, since a charge whose orbital lies in the bands of monoclinic HfO₂ can't be kept on it here.", "In charge +4 it lies 0.3 Å into the monoclinic HfO₂ from interface 2, monoclinic HfO₂(001) over amorphous SiO₂.", "In charge +3 it lies 0.6 Å into the monoclinic HfO₂ from interface 2, monoclinic HfO₂(001) over amorphous SiO₂.", "In charge +2 it lies 2.0 Å into the amorphous SiO₂ from interface 2, monoclinic HfO₂(001) over amorphous SiO₂.", "In charge −2 it lies 0.2 Å into the monoclinic HfO₂ from interface 2, monoclinic HfO₂(001) over amorphous SiO₂."], "conventions": "Edges, levels and orbitals count from each functional's own valence edge of monoclinic HfO₂, where that layer comes nearest to the defect. A formation energy has the Fermi level there, and exchanges atoms with graphite. A solid element has its r²SCAN structure, a dense k-mesh, and no spin unless it's Cr, Mn, Fe, Co or Ni. Atoms keep their numbers in the clean stack. The near atoms' places count from the defect's centre, with z across the layers. Each is at its periodic image nearest that, so a bond may cross the cell's edge. An IAO charge is an atom's charge in our DFT code's intrinsic atomic orbitals. A distortion includes any shift of whole layers against each other, which so small a cell can exaggerate.", "band_edges_eV": {"HSE06": {"monoclinic HfO₂": {"valence": 0.0, "conduction": 5.68}, "amorphous SiO₂": {"valence": -0.61, "conduction": 6.86}}, "HISS": {"monoclinic HfO₂": {"valence": 0.0, "conduction": 6.51}, "amorphous SiO₂": {"valence": -0.67, "conduction": 7.87}}, "TASK": {"monoclinic HfO₂": {"valence": 0.0, "conduction": 5.51}, "amorphous SiO₂": {"valence": -0.54, "conduction": 7.95}}, "r²SCAN": {"monoclinic HfO₂": {"valence": 0.0, "conduction": 4.58}, "amorphous SiO₂": {"valence": -0.5, "conduction": 5.86}}, "G₀W₀ from HSE06, in the bulk crystal, on HSE06's scale, with no like correction to the defect's levels": {"known_error": "G₀W₀'s edges aren't shown to be better than the hybrids'. It has no vertex terms or vibrations, its gap of Si is 1.41 eV, or 26% over the 1.12 measured at room temperature, and a start from r²SCAN made seven crystals' gaps 6 to 15% narrower.", "monoclinic HfO₂": {"valence": -0.84, "conduction": 5.76}}}, "lowest held charges as the Fermi level rises through the gap of monoclinic HfO₂": {"HSE06": ["+4", "+2", "+1", "0", "−1", "−2"], "HISS": ["+4", "+2", "+1", "0", "−1", "−2"], "TASK": ["+4", "+2", "+1", "0", "−1", "−2"], "r²SCAN": ["+4", "+2", "+1", "0", "−1", "−2"]}, "charge_transition_levels": [{"charges": "+4/+3", "eV": {"HSE06": 2.79, "HISS": 3.2, "TASK": 2.61, "r²SCAN": 1.97}, "against monoclinic HfO₂": {"in the gap": ["HSE06", "HISS", "TASK", "r²SCAN"]}, "in_HSE06": {"both_charges_can_be_the_lowest": false, "mass_weighted_distortion_angstrom_root_u": 4.4, "from the edges of monoclinic HfO₂, eV": {"over_valence": 2.79, "under_conduction": 2.89}, "from the edges of amorphous SiO₂, eV": {"over_valence": 3.41, "under_conduction": 4.07}, "at the fixed atoms of charge +4": {"vertical_level_eV": 4.81, "relaxation_energy_eV": 2.02}, "at the fixed atoms of charge +3": {"vertical_level_eV": 0.36, "relaxation_energy_eV": 2.43}, "eV in a cell of twice the area": 2.78}}, {"charges": "+4/+2", "eV": {"HSE06": 1.88, "HISS": 2.43, "TASK": 1.29, "r²SCAN": 1.09}, "against monoclinic HfO₂": {"in the gap": ["HSE06", "HISS", "TASK", "r²SCAN"]}, "in_HSE06": {"both_charges_can_be_the_lowest": true, "mass_weighted_distortion_angstrom_root_u": 25.9, "note": "The two charges differ in their bonds, so the distortion and any relaxation energy include that rebonding, which may have a barrier.", "from the edges of monoclinic HfO₂, eV": {"over_valence": 1.88, "under_conduction": 3.8}, "from the edges of amorphous SiO₂, eV": {"over_valence": 2.49, "under_conduction": 4.98}, "eV in a cell of twice the area": 1.84}}, {"charges": "+3/+2", "eV": {"HSE06": 0.96, "HISS": 1.66, "TASK": -0.04, "r²SCAN": 0.21}, "against monoclinic HfO₂": {"in the gap": ["HSE06", "HISS", "r²SCAN"], "under the valence edge": ["TASK"]}, "in_HSE06": {"both_charges_can_be_the_lowest": false, "mass_weighted_distortion_angstrom_root_u": 25.7, "note": "The two charges differ in their bonds, so the distortion and any relaxation energy include that rebonding, which may have a barrier.", "from the edges of monoclinic HfO₂, eV": {"over_valence": 0.96, "under_conduction": 4.72}, "from the edges of amorphous SiO₂, eV": {"over_valence": 1.57, "under_conduction": 5.9}, "at the fixed atoms of charge +3": {"vertical_level_eV": 4.64, "relaxation_energy_eV": 3.68}, "eV in a cell of twice the area": 0.89}}, {"charges": "+2/+1", "eV": {"HSE06": 3.05, "HISS": 3.41, "TASK": 2.9, "r²SCAN": 2.24}, "against monoclinic HfO₂": {"in the gap": ["HSE06", "HISS", "TASK", "r²SCAN"]}, "in_HSE06": {"both_charges_can_be_the_lowest": true, "mass_weighted_distortion_angstrom_root_u": 11.1, "note": "The two charges differ in their bonds, so the distortion and any relaxation energy include that rebonding, which may have a barrier.", "from the edges of monoclinic HfO₂, eV": {"over_valence": 3.05, "under_conduction": 2.63}, "from the edges of amorphous SiO₂, eV": {"over_valence": 3.66, "under_conduction": 3.81}, "at the fixed atoms of charge +2": {"vertical_level_eV": 5.2, "relaxation_energy_eV": 2.15}, "at the fixed atoms of charge +1": {"vertical_level_eV": 1.2, "relaxation_energy_eV": 1.85}, "eV in a cell of twice the area": 2.9}}, {"charges": "+1/0", "eV": {"HSE06": 3.43, "HISS": 4.17, "TASK": 2.97, "r²SCAN": 2.7}, "against monoclinic HfO₂": {"in the gap": ["HSE06", "HISS", "TASK", "r²SCAN"]}, "in_HSE06": {"both_charges_can_be_the_lowest": true, "mass_weighted_distortion_angstrom_root_u": 20.5, "note": "The two charges differ in their bonds, so the distortion and any relaxation energy include that rebonding, which may have a barrier.", "from the edges of monoclinic HfO₂, eV": {"over_valence": 3.43, "under_conduction": 2.25}, "from the edges of amorphous SiO₂, eV": {"over_valence": 4.05, "under_conduction": 3.43}, "at the fixed atoms of charge +1": {"vertical_level_eV": 5.89, "relaxation_energy_eV": 2.45}, "at the fixed atoms of charge 0": {"vertical_level_eV": 0.51, "relaxation_energy_eV": 2.92}, "eV in a cell of twice the area": 3.47}}, {"charges": "0/−1", "eV": {"HSE06": 3.61, "HISS": 4.19, "TASK": 3.1, "r²SCAN": 2.78}, "against monoclinic HfO₂": {"in the gap": ["HSE06", "HISS", "TASK", "r²SCAN"]}, "in_HSE06": {"both_charges_can_be_the_lowest": true, "mass_weighted_distortion_angstrom_root_u": 2.6, "from the edges of monoclinic HfO₂, eV": {"over_valence": 3.61, "under_conduction": 2.07}, "from the edges of amorphous SiO₂, eV": {"over_valence": 4.22, "under_conduction": 3.25}, "at the fixed atoms of charge 0": {"vertical_level_eV": 5.07, "relaxation_energy_eV": 1.46}, "at the fixed atoms of charge −1": {"vertical_level_eV": 2.19, "relaxation_energy_eV": 1.42}, "eV in a cell of twice the area": 3.6}}, {"charges": "−1/−2", "eV": {"HSE06": 4.93, "HISS": 5.65, "TASK": 4.32, "r²SCAN": 4.03}, "against monoclinic HfO₂": {"in the gap": ["HSE06", "HISS", "TASK", "r²SCAN"]}, "in_HSE06": {"both_charges_can_be_the_lowest": true, "mass_weighted_distortion_angstrom_root_u": 14.4, "note": "The two charges differ in their bonds, so the distortion and any relaxation energy include that rebonding, which may have a barrier.", "from the edges of monoclinic HfO₂, eV": {"over_valence": 4.93, "under_conduction": 0.75}, "from the edges of amorphous SiO₂, eV": {"over_valence": 5.54, "under_conduction": 1.93}, "at the fixed atoms of charge −1": {"vertical_level_eV": 5.95}, "at the fixed atoms of charge −2": {"vertical_level_eV": 2.33, "relaxation_energy_eV": 2.61}, "eV in a cell of twice the area": 4.93}}], "U = E(q+1) + E(q−1) − 2E(q), in eV, by q": {"+3": {"HSE06": -1.83, "HISS": -1.54, "TASK": -2.65, "r²SCAN": -1.76}, "+2": {"HSE06": 2.09, "HISS": 1.76, "TASK": 2.94, "r²SCAN": 2.02}, "+1": {"HSE06": 0.38, "HISS": 0.75, "TASK": 0.07, "r²SCAN": 0.47}, "0": {"HSE06": 0.18, "HISS": 0.03, "TASK": 0.14, "r²SCAN": 0.07}, "−1": {"HSE06": 1.32, "HISS": 1.45, "TASK": 1.22, "r²SCAN": 1.25}}, "charge_states": [{"charge": "+4", "formation_energy_eV": {"HSE06": -5.43, "HISS": -7.46, "r²SCAN": -2.26}, "in_HSE06": {"net_spin_moment_mu_B": 0, "atoms": [{"atom": "C268", "bonds_angstrom": {"O212": 1.263, "O203": 1.274, "O126": 1.287}, "bond_angles_degrees": [114.9, 116.7, 128.1], "iao_charge": 0.73}, {"atom": "Hf3", "bonds_angstrom": {"O204": 1.892, "O207": 1.998, "O125": 2.029, "O234": 2.19, "O113": 2.276, "O107": 2.52}, "iao_charge": 1.61, "iao_charge_in_the_clean_stack": 1.65}, {"atom": "O243", "bonds_angstrom": {"Si187": 1.573, "Hf9": 2.109}, "bond_angles_degrees": [166.6], "iao_charge": -0.89, "iao_charge_in_the_clean_stack": -0.88}, {"atom": "Hf5", "bonds_angstrom": {"O128": 1.967, "O112": 2.03, "O223": 2.051, "O110": 2.064, "O251": 2.215, "O212": 2.386}, "iao_charge": 1.62, "iao_charge_in_the_clean_stack": 1.58}, {"atom": "O239", "bonds_angstrom": {"Si159": 1.634, "Si187": 1.636}, "bond_angles_degrees": [156.7], "iao_charge": -0.92, "iao_charge_in_the_clean_stack": -0.89}, {"atom": "Si187", "bonds_angstrom": {"O243": 1.573, "O216": 1.604, "O239": 1.636, "O195": 1.79}, "bond_angles_degrees": [101.2, 101.4, 108.8, 110.0, 115.6, 120.0], "iao_charge": 1.79, "iao_charge_in_the_clean_stack": 1.75}, {"atom": "O212", "bonds_angstrom": {"C268": 1.263, "Hf5": 2.386, "Hf8": 2.398}, "bond_angles_degrees": [83.4, 121.3, 125.7], "iao_charge": -0.52, "iao_charge_in_the_clean_stack": -0.87}], "new_bonds_angstrom": {"O126–C268": 1.29, "Si187–O195": 1.79, "O203–C268": 1.27, "O212–C268": 1.26}, "broken_bonds_angstrom": {"Hf3–O243": 3.51, "Hf5–O239": 3.24, "Si187–O212": 3.79}, "largest_move_of_a_host_atom_angstrom": {"within 5 Å": 1.72, "beyond": 1.16}, "localised_orbitals": [{"eV": 4.23, "spin": "both", "filling": 0.0, "share_on_the_near_atoms": 0.88, "largest_shares": {"C268": 0.34, "O212": 0.12, "O126": 0.1, "O203": 0.1}}], "included_correction_for_periodic_images_eV": 1.1, "near_atoms_angstrom": {"O239": [-0.32, 0.01, -1.0], "Si187": [0.95, -1.03, -1.1], "O243": [1.14, -1.71, 0.31], "Si159": [-1.87, 0.46, -0.8], "O223": [-2.07, 0.52, 0.85], "Hf5": [-0.51, 1.14, 2.02], "O128": [0.08, -0.65, 2.56], "O212": [1.56, 1.95, 1.15], "O216": [2.33, -0.39, -1.59], "O238": [-2.1, 1.93, -1.34], "O251": [-0.84, 2.95, 0.78], "O195": [0.48, -2.02, -2.51], "O214": [-3.01, -0.44, -1.46], "Hf9": [0.95, -2.46, 2.27], "Si181": [-1.23, 3.17, -0.82], "O252": [-2.96, -1.99, 0.62], "O262": [0.09, 3.21, -1.72], "O234": [3.59, 0.38, 0.59], "C268": [1.82, 3.19, 1.12], "O110": [-1.87, 0.65, 3.49], "O112": [-0.3, 2.69, 3.32], "O203": [1.81, 3.97, 0.12], "O107": [2.57, -1.64, 3.31], "Hf8": [3.69, 1.81, 2.25], "Hf3": [4.39, -1.39, 1.59], "O126": [2.28, 3.71, 2.21], "O207": [4.49, -2.56, -0.03], "O113": [4.38, 0.22, 3.19], "O204": [-5.25, -0.9, 1.44], "O125": [4.54, -3.06, 2.74]}}, "change of HSE06's formation energy in a cell of twice the area, eV": 0.17, "higher_forms_without_the_electronic_search": {"HSE06": [{"eV_higher": 0.16, "net_spin_moment_mu_B": 0, "new_bonds_angstrom": {"Hf2–O230": 2.71, "Hf4–O99": 2.27, "O126–C268": 1.3, "Si187–O195": 1.78, "O203–C268": 1.27, "O212–C268": 1.26}, "broken_bonds_angstrom": {"Hf3–O243": 3.36, "Hf4–O137": 3.21, "Hf4–O203": 2.96, "Hf5–O239": 3.1, "Si187–O212": 3.93}}], "r²SCAN": [{"eV_higher": 0.15, "net_spin_moment_mu_B": 0, "new_bonds_angstrom": {"Hf2–O230": 2.67, "Hf4–O99": 2.28, "O126–C268": 1.31, "Si187–O195": 1.78, "O203–C268": 1.27, "O212–C268": 1.27}, "broken_bonds_angstrom": {"Hf3–O243": 3.32, "Hf4–O137": 3.23, "Hf4–O203": 2.92, "Hf5–O239": 3.06, "Si187–O212": 3.92}}, {"eV_higher": 0.38, "net_spin_moment_mu_B": 0, "new_bonds_angstrom": {"Hf2–O230": 2.49, "Hf4–O99": 2.22, "O126–C268": 1.32, "O143–C268": 1.28, "Si187–O195": 1.81, "O203–C268": 1.28}, "broken_bonds_angstrom": {"Hf3–O243": 3.04, "Hf4–O137": 3.3, "Hf4–O203": 3.05, "Hf5–O239": 3.11, "Hf14–O126": 3.18, "Si187–O212": 3.5}}, {"eV_higher": 0.93, "net_spin_moment_mu_B": 0, "new_bonds_angstrom": {"Hf2–O230": 2.6, "Hf4–O99": 2.26, "Si187–O195": 1.78, "O203–C268": 1.28, "O212–C268": 1.25, "O251–C268": 1.32}, "broken_bonds_angstrom": {"Hf3–O243": 3.32, "Hf4–O137": 3.42, "Hf4–O203": 3.33, "Hf5–O239": 3.07, "Hf10–O251": 3.07, "Si187–O212": 3.89}}, {"eV_higher": 1.39, "net_spin_moment_mu_B": 0, "new_bonds_angstrom": {"Hf4–O99": 2.19, "O137–C268": 1.28, "O203–C268": 1.25, "O251–C268": 1.29}, "broken_bonds_angstrom": {"Hf4–O137": 3.25, "Hf4–O203": 3.28, "Hf5–O251": 3.15, "Hf10–O251": 2.91}}]}}, {"charge": "+3", "formation_energy_eV": {"HSE06": -2.64, "HISS": -4.26, "r²SCAN": -0.3}, "in_HSE06": {"net_spin_moment_mu_B": 1, "atoms": [{"atom": "C268", "bonds_angstrom": {"O212": 1.338, "O203": 1.369, "O126": 1.374}, "bond_angles_degrees": [107.3, 111.3, 121.0], "iao_charge": 0.44}, {"atom": "Hf3", "bonds_angstrom": {"O204": 1.891, "O207": 2.009, "O125": 2.036, "O234": 2.176, "O113": 2.256, "O107": 2.526}, "iao_charge": 1.61, "iao_charge_in_the_clean_stack": 1.65}, {"atom": "O243", "bonds_angstrom": {"Si187": 1.572, "Hf9": 2.117}, "bond_angles_degrees": [164.7], "iao_charge": -0.89, "iao_charge_in_the_clean_stack": -0.88}, {"atom": "Hf5", "bonds_angstrom": {"O128": 1.983, "O112": 2.036, "O223": 2.074, "O110": 2.104, "O251": 2.19, "O212": 2.234}, "iao_charge": 1.63, "iao_charge_in_the_clean_stack": 1.58}, {"atom": "O239", "bonds_angstrom": {"Si187": 1.628, "Si159": 1.632}, "bond_angles_degrees": [159.5], "iao_charge": -0.92, "iao_charge_in_the_clean_stack": -0.89}, {"atom": "Si187", "bonds_angstrom": {"O243": 1.572, "O216": 1.603, "O239": 1.628, "O195": 1.805}, "bond_angles_degrees": [100.2, 101.5, 109.6, 110.8, 114.7, 119.7], "iao_charge": 1.79, "iao_charge_in_the_clean_stack": 1.75}, {"atom": "O212", "bonds_angstrom": {"C268": 1.338, "Hf5": 2.234, "Hf8": 2.294}, "bond_angles_degrees": [88.5, 112.7, 134.1], "iao_charge": -0.58, "iao_charge_in_the_clean_stack": -0.87}], "new_bonds_angstrom": {"O126–C268": 1.37, "Si187–O195": 1.8, "O203–C268": 1.37, "O212–C268": 1.34}, "broken_bonds_angstrom": {"Hf3–O243": 3.49, "Hf5–O239": 3.23, "Si187–O212": 3.89}, "largest_move_of_a_host_atom_angstrom": {"within 5 Å": 1.15, "beyond": 1.69}, "hirshfeld_spins": {"C268": 0.47, "O203": 0.11, "O126": 0.11, "O212": 0.1}, "hyperfine_couplings_MHz": [{"atom": "C268", "isotope": "C-13", "isotropic": 410.8, "principal_values": [346.3, 347.2, 539.1]}, {"atom": "O203", "isotope": "O-17", "isotropic": -42.6, "principal_values": [-79.0, -25.1, -23.7]}, {"atom": "O126", "isotope": "O-17", "isotropic": -31.4, "principal_values": [-67.0, -14.4, -13.0]}, {"atom": "O212", "isotope": "O-17", "isotropic": -15.9, "principal_values": [-50.0, 0.7, 1.6]}], "localised_orbitals": [{"eV": 0.98, "spin": "up", "filling": 1.0, "share_on_the_near_atoms": 0.95, "largest_shares": {"C268": 0.44, "O203": 0.13, "O126": 0.12, "O212": 0.12}}, {"eV": 4.26, "spin": "down", "filling": 0.0, "share_on_the_near_atoms": 0.91, "largest_shares": {"C268": 0.38, "Hf10": 0.1, "O126": 0.09, "O203": 0.08}}], "included_correction_for_periodic_images_eV": 0.6, "near_atoms_angstrom": {"O239": [-0.32, -0.02, -1.0], "Si187": [0.96, -1.02, -1.09], "Si159": [-1.87, 0.46, -0.8], "O243": [1.19, -1.72, 0.29], "O223": [-2.06, 0.51, 0.85], "Hf5": [-0.46, 1.14, 2.01], "O128": [0.08, -0.69, 2.55], "O212": [1.51, 1.95, 1.35], "O216": [2.31, -0.32, -1.61], "O238": [-2.04, 1.93, -1.38], "O251": [-0.93, 2.91, 0.8], "O195": [0.49, -2.0, -2.53], "O214": [-3.02, -0.41, -1.46], "Si181": [-1.22, 3.18, -0.79], "Hf9": [0.97, -2.5, 2.25], "O252": [-2.96, -1.98, 0.61], "O262": [0.16, 3.27, -1.57], "O234": [3.59, 0.38, 0.59], "C268": [1.57, 3.28, 1.43], "O110": [-1.86, 0.62, 3.5], "O112": [-0.33, 2.66, 3.36], "O203": [1.89, 4.04, 0.33], "O107": [2.58, -1.66, 3.32], "Hf8": [3.64, 1.87, 2.21], "Hf3": [4.41, -1.36, 1.61], "O126": [2.39, 3.69, 2.46], "O207": [4.5, -2.53, -0.02], "O113": [4.36, 0.26, 3.18], "O204": [-5.24, -0.88, 1.44], "O125": [4.57, -3.05, 2.74]}}, "change of HSE06's formation energy in a cell of twice the area, eV": 0.15, "higher_forms_without_the_electronic_search": {"HSE06": [{"eV_higher": 0.14, "net_spin_moment_mu_B": 1, "new_bonds_angstrom": {"Hf4–O99": 2.4, "O126–C268": 1.39, "Si187–O195": 1.8, "O203–C268": 1.36, "O212–C268": 1.34}, "broken_bonds_angstrom": {"Hf3–O243": 3.38, "Hf4–O137": 3.26, "Hf5–O239": 3.1, "Si187–O212": 4.0}}], "r²SCAN": [{"eV_higher": 0.1, "net_spin_moment_mu_B": 1, "new_bonds_angstrom": {"Hf4–O99": 2.4, "O126–C268": 1.4, "Si187–O195": 1.8, "O203–C268": 1.37, "O212–C268": 1.34}, "broken_bonds_angstrom": {"Hf3–O243": 3.35, "Hf4–O137": 3.27, "Hf5–O239": 3.07, "Si187–O212": 3.98}}, {"eV_higher": 0.69, "net_spin_moment_mu_B": 1, "new_bonds_angstrom": {"O137–C268": 1.37, "O203–C268": 1.34, "O251–C268": 1.36}, "broken_bonds_angstrom": {"Hf4–O137": 3.08, "Hf5–O251": 2.96}}, {"eV_higher": 0.77, "net_spin_moment_mu_B": 1, "new_bonds_angstrom": {"Hf2–O230": 2.63, "Hf4–O99": 2.33, "Si187–O195": 1.8, "O203–C268": 1.34, "O212–C268": 1.34, "O251–C268": 1.43}, "broken_bonds_angstrom": {"Hf3–O243": 3.35, "Hf4–O137": 3.46, "Hf4–O203": 3.01, "Hf5–O239": 3.05, "Si187–O212": 3.88}}]}}, {"charge": "+2", "formation_energy_eV": {"HSE06": -1.67, "HISS": -2.6, "r²SCAN": -0.08}, "in_HSE06": {"net_spin_moment_mu_B": 0, "atoms": [{"atom": "C268", "bonds_angstrom": {"O134": 1.265, "O234": 1.273, "Si188": 1.934}, "bond_angles_degrees": [101.2, 120.8, 137.4], "iao_charge": 0.31}, {"atom": "Hf3", "bonds_angstrom": {"O204": 1.965, "O207": 1.995, "O125": 2.026, "O243": 2.265, "O216": 2.294, "O113": 2.357, "O107": 2.75}, "iao_charge": 1.63, "iao_charge_in_the_clean_stack": 1.65}, {"atom": "O234", "bonds_angstrom": {"C268": 1.273, "Si164": 1.661}, "bond_angles_degrees": [130.7], "iao_charge": -0.52, "iao_charge_in_the_clean_stack": -0.87}, {"atom": "Hf8", "bonds_angstrom": {"O95": 1.979, "O126": 2.013, "O113": 2.061, "O212": 2.12, "O102": 2.147, "O143": 2.384}, "iao_charge": 1.57, "iao_charge_in_the_clean_stack": 1.6}, {"atom": "O134", "bonds_angstrom": {"C268": 1.265, "Si187": 1.821}, "bond_angles_degrees": [122.8], "iao_charge": -0.48, "iao_charge_in_the_clean_stack": -0.92}, {"atom": "Si164", "bonds_angstrom": {"O226": 1.579, "O143": 1.611, "O216": 1.627, "O234": 1.661}, "bond_angles_degrees": [97.3, 100.0, 103.1, 106.5, 121.4, 122.5], "iao_charge": 1.79, "iao_charge_in_the_clean_stack": 1.8}, {"atom": "Si188", "bonds_angstrom": {"O203": 1.58, "O262": 1.584, "O132": 1.605, "C268": 1.934}, "bond_angles_degrees": [99.2, 105.4, 106.4, 110.7, 115.1, 118.1], "iao_charge": 1.7, "iao_charge_in_the_clean_stack": 1.82}], "new_bonds_angstrom": {"Hf3–O216": 2.29, "O134–Si187": 1.82, "O134–C268": 1.27, "O143–Si164": 1.61, "Si188–C268": 1.93, "O234–C268": 1.27}, "broken_bonds_angstrom": {"Hf3–O234": 4.75, "Hf8–O234": 3.38, "O134–Si164": 3.01, "O134–Si188": 2.99}, "largest_move_of_a_host_atom_angstrom": {"within 5 Å": 2.47, "beyond": 0.31}, "localised_orbitals": [{"eV": 4.31, "spin": "both", "filling": 0.0, "share_on_the_near_atoms": 0.95, "largest_shares": {"C268": 0.52, "O134": 0.15, "O234": 0.14}}], "included_correction_for_periodic_images_eV": 0.32, "near_atoms_angstrom": {"O239": [0.03, -0.06, 0.01], "Si159": [-1.45, 0.39, -0.6], "Si187": [1.76, 0.11, 0.24], "Hf5": [-0.49, 1.01, 2.04], "O134": [1.64, 1.21, -1.2], "O223": [-2.18, 0.63, 0.87], "O212": [1.62, 1.21, 1.46], "O238": [-1.28, 1.73, -1.45], "O243": [2.09, -1.36, 0.88], "O128": [-0.03, -0.86, 2.62], "O214": [-2.38, -0.55, -1.48], "O251": [-0.73, 2.96, 0.78], "C268": [2.13, 2.38, -1.22], "Si181": [-1.12, 3.2, -0.8], "O195": [0.28, -2.14, -2.75], "O252": [-2.9, -1.97, 0.64], "O216": [3.62, 0.28, 0.14], "O234": [3.32, 2.59, -0.82], "O262": [-0.07, 4.07, -1.64], "Hf8": [3.29, 2.01, 2.51], "Si188": [1.51, 4.19, -1.5], "O107": [2.49, -1.84, 3.57], "Hf3": [4.26, -1.46, 1.5], "Si164": [4.52, 1.52, -0.39], "O95": [2.26, 1.68, 4.17], "O126": [2.35, 3.78, 2.63], "O113": [4.11, 0.23, 3.14], "O207": [4.58, -2.61, -0.09], "O203": [2.09, 4.86, -0.19], "O204": [-5.37, -0.75, 1.36], "O143": [5.04, 2.31, 0.92], "O226": [5.4, 1.43, -1.7], "O132": [2.16, 4.69, -2.87], "O125": [4.47, -3.1, 2.67], "O102": [4.99, 2.82, 3.53]}}, "change of HSE06's formation energy in a cell of twice the area, eV": 0.08, "higher_forms_without_the_electronic_search": {"r²SCAN": [{"eV_higher": 0.03, "net_spin_moment_mu_B": 0, "new_bonds_angstrom": {"Hf3–O216": 2.25, "Hf8–O216": 2.27, "O134–Si187": 1.72, "O134–C268": 1.3, "O143–Si164": 1.59, "Si188–C268": 1.95, "O234–C268": 1.27}, "broken_bonds_angstrom": {"Hf3–O234": 4.67, "Hf8–O143": 3.19, "Hf8–O234": 3.19, "O134–Si164": 3.05, "O134–Si188": 3.03, "Si187–O216": 2.66}}, {"eV_higher": 0.18, "net_spin_moment_mu_B": 0, "new_bonds_angstrom": {"Hf3–O216": 2.16, "Hf8–O216": 2.48, "O134–C268": 1.26, "O143–Si164": 1.62, "Si187–C268": 1.97, "O234–C268": 1.28}, "broken_bonds_angstrom": {"Hf3–O234": 4.56, "Hf8–O234": 3.54, "O134–Si164": 3.71, "Si187–O216": 2.35}}, {"eV_higher": 0.6, "net_spin_moment_mu_B": 0, "new_bonds_angstrom": {"Hf4–O99": 2.29, "O137–C268": 1.36, "Si188–C268": 1.88, "O203–C268": 1.21}, "broken_bonds_angstrom": {"Hf4–O137": 3.28, "Si188–O203": 2.53}}, {"eV_higher": 0.86, "net_spin_moment_mu_B": 0, "new_bonds_angstrom": {"O137–C268": 1.46, "Si181–C268": 1.9, "O203–C268": 1.43, "O251–C268": 1.36}, "broken_bonds_angstrom": {"Hf4–O137": 2.94, "Si181–O251": 2.66}}, {"eV_higher": 1.14, "net_spin_moment_mu_B": 0, "new_bonds_angstrom": {"O137–C268": 1.38, "O203–C268": 1.41, "O251–C268": 1.48}, "broken_bonds_angstrom": {"Hf4–O137": 3.3, "Hf5–O251": 3.2, "Hf10–O137": 3.18}}, {"eV_higher": 1.65, "net_spin_moment_mu_B": 0, "new_bonds_angstrom": {"Si187–O234": 1.77, "Si187–C268": 1.86, "O212–C268": 1.26, "O239–C268": 1.28}, "broken_bonds_angstrom": {"Hf5–O239": 3.39, "Hf8–O212": 3.73, "Si187–O212": 2.47, "Si187–O239": 2.92}}, {"eV_higher": 1.87, "net_spin_moment_mu_B": 0, "new_bonds_angstrom": {"Hf10–C268": 2.54, "Si187–O195": 1.81, "O203–C268": 1.4, "O212–C268": 1.31}, "broken_bonds_angstrom": {"Hf3–O243": 3.37, "Hf4–O137": 3.15, "Hf5–O239": 3.07, "Si187–O212": 4.03}}, {"eV_higher": 1.91, "net_spin_moment_mu_B": 0, "new_bonds_angstrom": {"Si187–C268": 1.97, "O195–C268": 1.39, "O239–C268": 1.23}, "broken_bonds_angstrom": {"Hf5–O239": 3.86, "Hf8–O212": 3.77, "Si187–O239": 2.77}}, {"eV_higher": 2.31, "net_spin_moment_mu_B": 0, "new_bonds_angstrom": {"Hf5–C268": 2.23, "Si187–O195": 1.84, "O212–C268": 1.13}, "broken_bonds_angstrom": {"Hf3–O243": 3.0, "Hf5–O212": 3.29, "Hf5–O239": 2.92, "Si187–O212": 4.03}}, {"eV_higher": 2.59, "net_spin_moment_mu_B": 0, "new_bonds_angstrom": {"Hf8–C268": 2.35, "O134–C268": 1.44, "O212–C268": 1.29}, "broken_bonds_angstrom": {"Hf5–O239": 3.28, "Hf8–O212": 3.26}}]}}, {"charge": "+1", "formation_energy_eV": {"HSE06": 1.38, "HISS": 0.81, "r²SCAN": 2.15}, "in_HSE06": {"net_spin_moment_mu_B": 1, "atoms": [{"atom": "C268", "bonds_angstrom": {"O134": 1.374, "O234": 1.38, "Si188": 1.852}, "bond_angles_degrees": [109.1, 114.6, 136.2], "iao_charge": 0.0}, {"atom": "Hf3", "bonds_angstrom": {"O204": 1.948, "O207": 1.981, "O125": 2.069, "O216": 2.138, "O243": 2.271, "O113": 2.458, "O107": 2.739}, "iao_charge": 1.64, "iao_charge_in_the_clean_stack": 1.65}, {"atom": "O234", "bonds_angstrom": {"C268": 1.38, "Si164": 1.674, "Hf8": 2.449}, "bond_angles_degrees": [91.3, 114.8, 121.2], "iao_charge": -0.6, "iao_charge_in_the_clean_stack": -0.87}, {"atom": "Hf8", "bonds_angstrom": {"O95": 2.023, "O126": 2.052, "O113": 2.127, "O212": 2.137, "O102": 2.184, "O216": 2.31, "O234": 2.449}, "iao_charge": 1.59, "iao_charge_in_the_clean_stack": 1.6}, {"atom": "O143", "bonds_angstrom": {"Si164": 1.594, "Hf2": 1.939}, "bond_angles_degrees": [151.4], "iao_charge": -0.82, "iao_charge_in_the_clean_stack": -0.7}, {"atom": "O134", "bonds_angstrom": {"C268": 1.374, "Si187": 1.655}, "bond_angles_degrees": [120.7], "iao_charge": -0.6, "iao_charge_in_the_clean_stack": -0.92}, {"atom": "Si164", "bonds_angstrom": {"O226": 1.581, "O143": 1.594, "O216": 1.622, "O234": 1.674}, "bond_angles_degrees": [91.8, 102.0, 109.8, 113.5, 115.1, 120.7], "iao_charge": 1.78, "iao_charge_in_the_clean_stack": 1.8}, {"atom": "Si188", "bonds_angstrom": {"O203": 1.587, "O262": 1.593, "O132": 1.622, "C268": 1.852}, "bond_angles_degrees": [100.8, 102.9, 106.5, 109.9, 118.1, 119.4], "iao_charge": 1.67, "iao_charge_in_the_clean_stack": 1.82}], "new_bonds_angstrom": {"Hf2–O96": 2.75, "Hf3–O216": 2.14, "Hf8–O216": 2.31, "O134–Si187": 1.66, "O134–C268": 1.37, "O143–Si164": 1.59, "Si188–C268": 1.85, "O234–C268": 1.38}, "broken_bonds_angstrom": {"Hf3–O234": 4.43, "Hf8–O143": 3.27, "O134–Si164": 2.89, "O134–Si188": 3.0, "Si187–O216": 2.83}, "largest_move_of_a_host_atom_angstrom": {"within 5 Å": 2.88, "beyond": 0.37}, "hirshfeld_spins": {"C268": 0.57, "O134": 0.12, "O234": 0.09}, "hyperfine_couplings_MHz": [{"atom": "C268", "isotope": "C-13", "isotropic": 100.6, "principal_values": [18.9, 20.5, 262.4]}, {"atom": "Si187", "isotope": "Si-29", "isotropic": -62.1, "principal_values": [-69.3, -58.7, -58.3]}, {"atom": "O134", "isotope": "O-17", "isotropic": -28.7, "principal_values": [-62.2, -13.3, -10.7]}, {"atom": "Si188", "isotope": "Si-29", "isotropic": 54.4, "principal_values": [48.5, 54.6, 60.2]}], "localised_orbitals": [{"eV": 2.13, "spin": "up", "filling": 1.0, "share_on_the_near_atoms": 0.97, "largest_shares": {"C268": 0.56, "O134": 0.13, "O234": 0.11}}, {"eV": 5.5, "spin": "down", "filling": 0.0, "share_on_the_near_atoms": 0.84, "largest_shares": {"C268": 0.47, "O134": 0.08}}], "included_correction_for_periodic_images_eV": 0.05, "near_atoms_angstrom": {"O239": [-0.1, 0.03, -0.07], "Si187": [1.54, 0.16, 0.22], "Si159": [-1.63, 0.46, -0.59], "Hf5": [-0.54, 1.03, 2.06], "O212": [1.51, 1.16, 1.52], "O223": [-2.26, 0.66, 0.92], "O243": [2.16, -1.22, 0.74], "O134": [2.13, 1.11, -1.01], "O128": [-0.08, -0.88, 2.59], "O238": [-1.51, 1.8, -1.43], "O214": [-2.52, -0.51, -1.46], "O251": [-0.76, 2.94, 0.79], "Si181": [-1.07, 3.22, -0.81], "O195": [0.3, -2.13, -2.77], "C268": [2.39, 2.44, -0.8], "O252": [-2.86, -1.98, 0.64], "O262": [0.14, 3.8, -1.65], "O234": [3.41, 2.7, 0.09], "O216": [4.27, 0.62, 0.81], "Hf8": [3.28, 1.95, 2.42], "Si188": [1.69, 4.05, -1.4], "O107": [2.48, -1.8, 3.54], "Hf3": [4.28, -1.4, 1.52], "O95": [2.2, 1.65, 4.1], "Si164": [4.8, 1.8, -0.16], "O126": [2.34, 3.76, 2.63], "O207": [4.56, -2.54, -0.08], "O113": [4.14, 0.24, 3.34], "O203": [2.1, 5.02, -0.2], "O226": [5.1, 1.51, -1.69], "O204": [-5.26, -1.06, 1.56], "O132": [2.2, 4.67, -2.81], "O125": [4.43, -3.11, 2.68], "Hf2": [-4.65, 3.24, 2.2], "O143": [-5.56, 2.67, 0.59], "O102": [5.02, 2.8, 3.44]}}, "change of HSE06's formation energy in a cell of twice the area, eV": -0.07, "higher_forms_without_the_electronic_search": {"r²SCAN": [{"eV_higher": 0.41, "net_spin_moment_mu_B": 1, "new_bonds_angstrom": {"Hf3–O216": 2.17, "Hf8–O216": 2.37, "O134–Si187": 1.64, "O134–C268": 1.37, "O143–Si164": 1.65, "Si188–C268": 1.85, "O234–C268": 1.35}, "broken_bonds_angstrom": {"Hf3–O234": 4.68, "Hf8–O234": 3.7, "O134–Si164": 3.14, "O134–Si188": 3.09, "Si187–O216": 2.55}}, {"eV_higher": 0.48, "net_spin_moment_mu_B": 1, "new_bonds_angstrom": {"Hf2–O230": 2.66, "Hf3–O216": 2.14, "Hf8–O216": 2.37, "O134–C268": 1.35, "O143–Si164": 1.64, "Si187–C268": 1.87, "O234–C268": 1.36}, "broken_bonds_angstrom": {"Hf3–O234": 4.46, "Hf8–O234": 3.73, "O134–Si164": 3.65, "Si187–O216": 2.45}}, {"eV_higher": 0.62, "net_spin_moment_mu_B": 1, "new_bonds_angstrom": {"Hf10–O203": 2.16, "O137–C268": 1.35, "Si188–C268": 1.85, "O203–C268": 1.35}, "broken_bonds_angstrom": {"Hf4–O137": 3.44, "Hf10–O137": 3.91, "Si188–O203": 2.94}}, {"eV_higher": 1.05, "net_spin_moment_mu_B": 1, "new_bonds_angstrom": {"Si187–C268": 1.84, "O212–C268": 1.33, "O234–C268": 1.44}, "broken_bonds_angstrom": {"Hf3–O234": 3.29, "Hf5–O239": 3.16, "Si187–O212": 2.86}}, {"eV_higher": 1.18, "net_spin_moment_mu_B": 1, "new_bonds_angstrom": {"Hf5–C268": 2.54, "Si187–O234": 1.85, "Si187–C268": 1.96, "O239–C268": 1.21}, "broken_bonds_angstrom": {"Hf5–O239": 3.35, "Si187–O239": 3.05}}, {"eV_higher": 1.21, "net_spin_moment_mu_B": 1, "new_bonds_angstrom": {"Hf5–C268": 2.34, "Si187–C268": 1.88, "O212–C268": 1.2}, "broken_bonds_angstrom": {"Hf5–O239": 3.46, "Si187–O212": 3.0}}, {"eV_higher": 1.28, "net_spin_moment_mu_B": 1, "new_bonds_angstrom": {"O134–C268": 1.52, "Si187–C268": 1.9, "O212–C268": 1.31}, "broken_bonds_angstrom": {"Hf5–O239": 3.32, "Si187–O212": 2.81}}, {"eV_higher": 1.66, "net_spin_moment_mu_B": 1, "new_bonds_angstrom": {"Hf8–C268": 2.31, "O134–C268": 1.52, "O212–C268": 1.39}, "broken_bonds_angstrom": {"Hf5–O239": 3.29, "Hf8–O212": 3.24}}, {"eV_higher": 1.96, "net_spin_moment_mu_B": 1, "new_bonds_angstrom": {"Hf10–C268": 2.39, "Si181–C268": 1.88, "O251–C268": 1.19}, "broken_bonds_angstrom": {"Hf10–O251": 2.98, "Si181–O251": 2.66}}, {"eV_higher": 2.2, "net_spin_moment_mu_B": 1, "new_bonds_angstrom": {"Hf4–C268": 2.41, "Hf10–C268": 2.27, "O137–C268": 1.42, "O251–C268": 1.44}, "broken_bonds_angstrom": {"Hf4–O137": 3.02}}, {"eV_higher": 2.24, "net_spin_moment_mu_B": 1, "new_bonds_angstrom": {"Hf5–C268": 2.46, "Si181–C268": 1.91, "O251–C268": 1.18}, "broken_bonds_angstrom": {"Hf5–O251": 2.83, "Si181–O251": 2.77}}]}}, {"charge": "0", "formation_energy_eV": {"HSE06": 4.82, "HISS": 4.98, "r²SCAN": 4.86}, "in_HSE06": {"net_spin_moment_mu_B": 0, "atoms": [{"atom": "C268", "bonds_angstrom": {"O239": 1.262, "Si187": 1.848, "Hf5": 2.293}, "bond_angles_degrees": [96.4, 131.2, 132.2], "iao_charge": -0.19}, {"atom": "Hf5", "bonds_angstrom": {"O128": 2.045, "O112": 2.1, "O110": 2.16, "O223": 2.193, "O212": 2.197, "O251": 2.197, "C268": 2.293}, "iao_charge": 1.49, "iao_charge_in_the_clean_stack": 1.58}, {"atom": "O239", "bonds_angstrom": {"C268": 1.262, "Si159": 1.725}, "bond_angles_degrees": [104.4], "iao_charge": -0.41, "iao_charge_in_the_clean_stack": -0.89}, {"atom": "Si187", "bonds_angstrom": {"O243": 1.613, "O216": 1.642, "O212": 1.691, "C268": 1.848}, "bond_angles_degrees": [86.6, 104.2, 108.3, 112.1, 118.2, 122.4], "iao_charge": 1.59, "iao_charge_in_the_clean_stack": 1.75}], "new_bonds_angstrom": {"Hf5–C268": 2.29, "Si187–C268": 1.85, "O239–C268": 1.26}, "broken_bonds_angstrom": {"Hf5–O239": 3.26, "Si187–O239": 2.85}, "largest_move_of_a_host_atom_angstrom": {"within 5 Å": 1.06, "beyond": 0.24}, "localised_orbitals": [{"eV": 1.23, "spin": "both", "filling": 1.0, "share_on_the_near_atoms": 0.94, "largest_shares": {"C268": 0.47, "O239": 0.16, "Hf5": 0.09, "Si187": 0.08}}, {"eV": 4.36, "spin": "both", "filling": 0.0, "share_on_the_near_atoms": 0.95, "largest_shares": {"C268": 0.54, "O239": 0.18}}], "included_correction_for_periodic_images_eV": 0.0, "near_atoms_angstrom": {"C268": [0.0, 0.0, 0.0], "O239": [-0.74, -0.31, -0.98], "Si187": [1.83, -0.11, 0.26], "Hf5": [-0.48, 1.04, 1.98], "Si159": [-2.2, 0.56, -0.71], "O212": [1.63, 1.13, 1.4], "O223": [-2.36, 0.68, 0.91], "O128": [-0.07, -0.88, 2.54], "O216": [2.47, 0.16, -1.22], "O243": [2.25, -1.46, 1.04], "O238": [-1.91, 1.96, -1.37], "O251": [-0.79, 2.91, 0.86], "Si181": [-1.01, 3.18, -0.74], "O195": [0.38, -2.15, -2.8], "O262": [0.41, 3.22, -1.45], "O252": [-2.96, -1.98, 0.58], "O214": [-3.32, -0.32, -1.41], "O110": [-1.91, 0.56, 3.54], "O112": [-0.36, 2.63, 3.35]}}, "change of HSE06's formation energy in a cell of twice the area, eV": -0.03, "higher_forms_without_the_electronic_search": {"HSE06": [{"eV_higher": 0.19, "net_spin_moment_mu_B": 0, "new_bonds_angstrom": {"Hf5–C268": 2.32, "Si159–C268": 1.82, "Si187–O234": 1.98, "O239–C268": 1.24}, "broken_bonds_angstrom": {"Hf5–O239": 3.14, "Si159–O239": 2.9}}], "r²SCAN": [{"eV_higher": 0.19, "net_spin_moment_mu_B": 0, "new_bonds_angstrom": {"Hf5–C268": 2.32, "Si159–C268": 1.82, "Si187–O234": 2.0, "O239–C268": 1.25}, "broken_bonds_angstrom": {"Hf5–O239": 3.14, "Si159–O239": 2.91}}, {"eV_higher": 0.39, "net_spin_moment_mu_B": 0, "new_bonds_angstrom": {"Hf5–O95": 2.44, "Hf5–C268": 2.33, "Si159–C268": 1.89, "O239–C268": 1.29}, "broken_bonds_angstrom": {"Hf5–O223": 3.61, "Hf5–O239": 3.13, "Si159–O239": 2.78}}, {"eV_higher": 0.6, "net_spin_moment_mu_B": 0, "new_bonds_angstrom": {"Hf5–C268": 2.18, "Hf8–C268": 2.28, "O212–C268": 1.31}, "broken_bonds_angstrom": {"Hf5–O239": 3.42, "Hf8–O212": 3.3}}, {"eV_higher": 1.08, "net_spin_moment_mu_B": 0, "new_bonds_angstrom": {"Hf3–O216": 2.08, "Hf8–O216": 2.48, "Hf8–C268": 2.68, "O134–Si187": 1.61, "O134–C268": 1.47, "O143–Si164": 1.66, "Si188–C268": 1.88, "O234–C268": 1.44}, "broken_bonds_angstrom": {"Hf3–O234": 4.66, "Hf8–O234": 3.44, "O134–Si164": 3.1, "O134–Si188": 2.83, "Si187–O216": 2.71}}, {"eV_higher": 1.18, "net_spin_moment_mu_B": 0, "new_bonds_angstrom": {"Hf8–C268": 2.28, "Si187–C268": 1.94, "O212–C268": 1.3}, "broken_bonds_angstrom": {"Hf5–O239": 2.87, "Si187–O212": 2.7}}, {"eV_higher": 1.24, "net_spin_moment_mu_B": 0, "new_bonds_angstrom": {"Hf5–C268": 2.24, "Si187–C268": 1.81, "O212–C268": 1.42, "O234–C268": 1.5}, "broken_bonds_angstrom": {"Hf3–O234": 3.83, "Hf5–O239": 3.27, "Si187–O212": 2.78}}, {"eV_higher": 1.34, "net_spin_moment_mu_B": 0, "new_bonds_angstrom": {"Hf3–O216": 2.1, "Hf8–O216": 2.33, "O134–Si187": 1.64, "O134–C268": 1.47, "O143–Si164": 1.61, "Si188–C268": 1.79, "O234–C268": 1.49}, "broken_bonds_angstrom": {"Hf3–O234": 4.37, "Hf4–O101": 3.01, "Hf8–O143": 3.22, "O134–Si164": 2.72, "O134–Si188": 3.05, "Si187–O216": 2.84}}, {"eV_higher": 2.09, "net_spin_moment_mu_B": 0, "new_bonds_angstrom": {"Hf2–O230": 2.62, "Hf3–O216": 2.11, "Hf8–O216": 2.32, "O134–C268": 1.45, "O143–Si164": 1.67, "Si187–C268": 1.84, "O234–C268": 1.44}, "broken_bonds_angstrom": {"Hf3–O234": 4.4, "Hf4–O101": 3.0, "Hf8–O234": 3.81, "O134–Si164": 3.57, "Si187–O216": 2.49}}]}}, {"charge": "−1", "formation_energy_eV": {"HSE06": 8.43, "HISS": 9.17, "r²SCAN": 7.63}, "in_HSE06": {"net_spin_moment_mu_B": 1, "atoms": [{"atom": "C268", "bonds_angstrom": {"O239": 1.35, "Si187": 1.768, "Hf5": 2.221}, "bond_angles_degrees": [95.7, 130.9, 131.2], "iao_charge": -0.49}, {"atom": "Hf5", "bonds_angstrom": {"O128": 2.065, "O112": 2.17, "O223": 2.177, "O212": 2.207, "O251": 2.209, "C268": 2.221, "O110": 2.231}, "iao_charge": 1.48, "iao_charge_in_the_clean_stack": 1.58}, {"atom": "O239", "bonds_angstrom": {"C268": 1.35, "Si159": 1.645}, "bond_angles_degrees": [97.5], "iao_charge": -0.57, "iao_charge_in_the_clean_stack": -0.89}, {"atom": "Si187", "bonds_angstrom": {"O243": 1.637, "O216": 1.646, "O212": 1.707, "C268": 1.768}, "bond_angles_degrees": [90.9, 103.0, 110.2, 112.5, 119.0, 120.3], "iao_charge": 1.57, "iao_charge_in_the_clean_stack": 1.75}], "new_bonds_angstrom": {"Hf5–C268": 2.22, "Si187–C268": 1.77, "O239–C268": 1.35}, "broken_bonds_angstrom": {"Hf5–O239": 3.27, "Si187–O239": 2.84}, "largest_move_of_a_host_atom_angstrom": {"within 5 Å": 1.17, "beyond": 0.24}, "hirshfeld_spins": {"C268": 0.51, "O239": 0.16, "Si187": 0.09}, "hyperfine_couplings_MHz": [{"atom": "C268", "isotope": "C-13", "isotropic": 50.2, "principal_values": [-10.5, -7.6, 168.8]}, {"atom": "O239", "isotope": "O-17", "isotropic": -15.8, "principal_values": [-71.8, 11.3, 13.1]}, {"atom": "Si187", "isotope": "Si-29", "isotropic": 38.6, "principal_values": [30.7, 41.1, 44.1]}, {"atom": "O128", "isotope": "O-17", "isotropic": -16.9, "principal_values": [-26.4, -12.2, -12.0]}], "localised_orbitals": [{"eV": 1.91, "spin": "up", "filling": 1.0, "share_on_the_near_atoms": 0.95, "largest_shares": {"C268": 0.46, "O239": 0.16, "Hf5": 0.1, "Si187": 0.09}}, {"eV": 2.18, "spin": "down", "filling": 1.0, "share_on_the_near_atoms": 0.94, "largest_shares": {"C268": 0.46, "O239": 0.16, "Hf5": 0.11, "Si187": 0.09}}, {"eV": 3.0, "spin": "up", "filling": 1.0, "share_on_the_near_atoms": 0.96, "largest_shares": {"C268": 0.53, "O239": 0.19}}, {"eV": 5.73, "spin": "down", "filling": 0.0, "share_on_the_near_atoms": 0.91, "largest_shares": {"C268": 0.44, "O239": 0.12, "Hf5": 0.11}}], "included_correction_for_periodic_images_eV": 0.08, "near_atoms_angstrom": {"C268": [-0.02, 0.1, -0.07], "O239": [-0.84, -0.44, -1.0], "Si187": [1.71, -0.11, 0.21], "Hf5": [-0.46, 1.01, 1.9], "Si159": [-2.15, 0.51, -0.71], "O212": [1.69, 1.11, 1.4], "O223": [-2.37, 0.66, 0.92], "O128": [-0.06, -0.88, 2.62], "O243": [2.23, -1.43, 1.04], "O216": [2.6, 0.08, -1.16], "O238": [-1.93, 1.96, -1.35], "O251": [-0.79, 2.94, 0.87], "Si181": [-1.01, 3.14, -0.74], "O262": [0.41, 3.2, -1.46], "O195": [0.36, -2.15, -2.81], "O252": [-2.96, -2.0, 0.57], "O214": [-3.36, -0.3, -1.38], "O110": [-1.91, 0.56, 3.53], "O112": [-0.35, 2.63, 3.35]}}, "change of HSE06's formation energy in a cell of twice the area, eV": -0.04, "higher_forms_without_the_electronic_search": {"r²SCAN": [{"eV_higher": 0.12, "net_spin_moment_mu_B": 1, "new_bonds_angstrom": {"Hf5–C268": 2.11, "Si187–C268": 1.77, "O212–C268": 1.37}, "broken_bonds_angstrom": {"Hf5–O239": 3.51, "Si187–O212": 2.83}}, {"eV_higher": 0.49, "net_spin_moment_mu_B": 1, "new_bonds_angstrom": {"Hf5–C268": 2.12, "Hf8–C268": 2.17, "O212–C268": 1.42}, "broken_bonds_angstrom": {"Hf5–O239": 3.44, "Hf8–O212": 3.31}}, {"eV_higher": 0.74, "net_spin_moment_mu_B": 1, "new_bonds_angstrom": {"Hf2–O223": 2.03, "Hf5–C268": 2.19, "Hf6–O239": 2.11, "O128–C268": 1.5, "Si187–C268": 1.81}, "broken_bonds_angstrom": {"Hf5–O223": 4.34, "Hf6–O223": 3.61, "Si187–O239": 4.28}}, {"eV_higher": 0.89, "net_spin_moment_mu_B": 1, "new_bonds_angstrom": {"Si187–C268": 1.87, "O212–C268": 1.4}, "broken_bonds_angstrom": {"Hf5–O239": 3.17, "Si187–O212": 2.78}}]}}, {"charge": "−2", "formation_energy_eV": {"HSE06": 13.36, "HISS": 14.82, "r²SCAN": 11.66}, "in_HSE06": {"net_spin_moment_mu_B": 0, "atoms": [{"atom": "C268", "bonds_angstrom": {"O212": 1.541, "Si187": 1.833, "Hf5": 2.134, "Hf8": 2.263}, "bond_angles_degrees": [64.5, 66.2, 104.3, 107.8, 116.6, 126.8], "iao_charge": -0.75}, {"atom": "Hf5", "bonds_angstrom": {"O112": 2.045, "O212": 2.067, "O128": 2.129, "C268": 2.134, "O223": 2.172, "O251": 2.214, "O110": 2.266}, "iao_charge": 1.44, "iao_charge_in_the_clean_stack": 1.58}, {"atom": "O239", "bonds_angstrom": {"Si159": 1.634, "Si187": 1.664}, "bond_angles_degrees": [138.5], "iao_charge": -0.91, "iao_charge_in_the_clean_stack": -0.89}, {"atom": "Si187", "bonds_angstrom": {"O243": 1.642, "O216": 1.649, "O239": 1.664, "C268": 1.833}, "bond_angles_degrees": [105.5, 108.4, 109.1, 110.0, 111.1, 112.6], "iao_charge": 1.59, "iao_charge_in_the_clean_stack": 1.75}, {"atom": "O212", "bonds_angstrom": {"C268": 1.541, "Hf5": 2.067, "Hf8": 2.118, "Hf19": 2.592}, "bond_angles_degrees": [70.8, 74.5, 90.5, 126.2, 126.8, 162.7], "iao_charge": -0.57, "iao_charge_in_the_clean_stack": -0.87}], "new_bonds_angstrom": {"Hf5–C268": 2.13, "Hf8–C268": 2.26, "Hf19–O212": 2.59, "Si187–C268": 1.83, "O212–C268": 1.54}, "broken_bonds_angstrom": {"Hf5–O239": 3.17, "Si187–O212": 2.73}, "largest_move_of_a_host_atom_angstrom": {"within 5 Å": 1.26, "beyond": 0.2}, "localised_orbitals": [{"eV": 2.5, "spin": "both", "filling": 1.0, "share_on_the_near_atoms": 0.92, "largest_shares": {"C268": 0.44, "O212": 0.16, "Hf8": 0.1}}, {"eV": 2.87, "spin": "both", "filling": 1.0, "share_on_the_near_atoms": 0.93, "largest_shares": {"C268": 0.48, "O212": 0.14, "Hf5": 0.1}}], "included_correction_for_periodic_images_eV": 0.24, "near_atoms_angstrom": {"O239": [-0.08, -0.54, -0.57], "Si187": [1.47, -0.27, -0.04], "Si159": [-1.51, 0.26, -0.63], "C268": [1.51, 1.2, 1.06], "O223": [-2.02, 0.48, 0.92], "Hf5": [-0.33, 1.11, 2.13], "O238": [-1.36, 1.69, -1.32], "O243": [2.06, -1.51, 0.86], "O128": [-0.24, -0.98, 2.55], "O216": [2.42, 0.02, -1.36], "O214": [-2.65, -0.49, -1.49], "O212": [1.66, 0.7, 2.51], "O251": [-0.88, 2.91, 0.98], "Si181": [-0.96, 3.1, -0.65], "O252": [-2.87, -2.05, 0.54], "O195": [0.37, -2.22, -2.84], "O262": [0.4, 3.52, -1.34], "O110": [-1.96, 0.58, 3.62], "O112": [-0.34, 2.65, 3.47], "Hf8": [3.3, 1.99, 2.19], "Hf19": [2.67, -0.06, 4.78]}}, "change of HSE06's formation energy in a cell of twice the area, eV": -0.03, "higher_forms_without_the_electronic_search": {"HSE06": [{"eV_higher": 0.19, "net_spin_moment_mu_B": 0, "new_bonds_angstrom": {"Hf2–O223": 2.03, "Hf5–C268": 2.17, "Hf6–O239": 2.1, "O128–C268": 1.7, "Si187–C268": 1.83}, "broken_bonds_angstrom": {"Hf5–O223": 4.38, "Hf6–O223": 3.63, "Si187–O239": 4.23}}], "r²SCAN": [{"eV_higher": 0.12, "net_spin_moment_mu_B": 0, "new_bonds_angstrom": {"Hf4–O251": 2.62, "Hf5–C268": 2.11, "Hf10–C268": 2.17, "Si181–C268": 1.79, "O251–C268": 1.44}, "broken_bonds_angstrom": {"Hf5–O239": 2.92, "Si181–O251": 2.84}}, {"eV_higher": 0.18, "net_spin_moment_mu_B": 0, "new_bonds_angstrom": {"Hf3–O212": 2.41, "Hf5–C268": 2.15, "Hf8–C268": 2.27, "Hf19–O212": 2.41, "Si187–C268": 1.85, "O212–C268": 1.47}, "broken_bonds_angstrom": {"Hf5–O212": 3.03, "Si187–O212": 2.57}}, {"eV_higher": 0.44, "net_spin_moment_mu_B": 0, "new_bonds_angstrom": {"Hf5–C268": 2.05, "Si187–C268": 1.74, "O212–C268": 1.47}, "broken_bonds_angstrom": {"Hf5–O239": 3.45, "Si187–O212": 2.8}}]}}], "agreement_of_the_functionals": {"formation_energies_of_one_sign": "7 of 7"}, "run_times": ["r²SCAN relaxation in our DFT code (267 atoms): 128 s on 16 vCPUs (AMD EPYC).", "search of the defect's forms with the learned potential PET-MAD, 2 runs (268 atoms): 506 to 547 s each on 16 vCPUs (AMD EPYC).", "r²SCAN single point with a search for lower states in our DFT code (267 atoms): 174 s on 32 vCPUs (AMD EPYC).", "r²SCAN rough single points on the proposed forms in our DFT code, 7 runs (268 atoms): 264 to 445 s each on 16 vCPUs (AMD EPYC 9755, Intel Xeon Platinum 8488C).", "r²SCAN relaxation in our DFT code, 79 runs (267 to 268 atoms): 14 to 98 s each on one H100.", "relaxations with a learned potential, and not DFT, 14 runs (268 atoms): 10 to 25 s each on one shared H100.", "r²SCAN single point with a search for lower states in our DFT code, 12 runs (268 atoms): 18 to 33 s each on one H100.", "HSE06 relaxation in our DFT code (267 atoms): 445 s on 32 vCPUs (AMD EPYC).", "HSE06 single point with a search for lower states in our DFT code (267 atoms): 61 s on one H200.", "HSE06 relaxation in our DFT code, 20 runs (268 to 535 atoms): 23 to 154 s each on one H100.", "HSE06 single point with a search for lower states in our DFT code, 18 runs (268 atoms): 56 to 389 s each on one H100.", "HISS single point with a search for lower states in our DFT code, 7 runs (268 atoms): 70 to 97 s each on one H100.", "HISS single point with a search for lower states in our DFT code (267 atoms): 89 s on one H200.", "TASK single point with a search for lower states in our DFT code, 7 runs (268 atoms): 21 to 34 s each on one H100.", "TASK single point with a search for lower states in our DFT code (267 atoms): 20 s on one H200."]}